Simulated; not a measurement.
{"formula": "Li2SnO3", "space_group": "C2/c", "property": "Seebeck coefficient against doping and temperature", "of": {"carriers": "holes"}, "method": {"name": "Boltzmann equation at a constant relaxation time, on r²SCAN's bands with spin–orbit coupling", "program": "The DFT code and BoltzTraP2 26.3.1", "known_error": "In our only tests with gaps over 1 eV in r²SCAN, on three oxides and TiCoSb, whose gaps reach 2.2 eV, it fell short of all 14 measured coefficients, typically by a third. Our checks add no k-points between the lines that a note describes, so a value can occasionally be off by several times what they show, above all where many bands cross near an edge, as in a supercell."}, "notes": ["Each mass is that of one parabolic band with as many holes and the same conductivity or Seebeck coefficient.", "The values without an axis are for grains of all orientations side by side. In so low a symmetry the axes are the conductivity's principal ones, which are found anew at each doping and temperature.", "While one sign of carrier conducts, the coefficient depends on how the relaxation time changes with energy, and not on its length. The second set of values has scattering in proportion to the density of states, which in doped crystals missed measurements by more, nearly always falling short, and sometimes had the wrong sign.", "Doping only moves the Fermi level in the static crystal's bands, which is crude at 10²¹ per cm³. Phonon drag and polarons are left out, and whether the crystal can be so doped or so heated isn't calculated.", "The remaining notes are on the crystal's structure and ground state.", "The gap in r²SCAN is typically 20 to 30% too narrow, by our tests."], "caution": "Some of these results are doubtful; see the notes after them.", "values": {"net_doping_per_cm3": [1e+18, 1e+19, 1e+20, 1e+21], "seebeck_coefficient_microvolt_per_K": {"300 K": [798, 600, 402, 210], "600 K": [872, 674, 476, 279], "900 K": [912, 713, 515, 317]}, "seebeck_coefficient_with_scattering_by_density_of_states_microvolt_per_K": {"300 K": [748, 549, 352, 165], "600 K": [836, 638, 440, 245], "900 K": [887, 689, 491, 294]}, "seebeck_coefficient_by_axis_microvolt_per_K": {"best conducting": {"300 K": [798, 600, 402, 210], "600 K": [865, 667, 469, 271], "900 K": [897, 699, 500, 302]}, "second": {"300 K": [797, 598, 400, 207], "600 K": [877, 679, 481, 285], "900 K": [923, 725, 527, 330]}, "third": {"300 K": [800, 601, 404, 211], "600 K": [883, 684, 486, 290], "900 K": [927, 728, 530, 333]}}, "conductivity_over_relaxation_time_1e18_per_ohm_m_s": {"300 K": [0.0096, 0.096, 0.95, 8.9], "600 K": [0.0068, 0.068, 0.67, 6.5], "900 K": [0.0054, 0.054, 0.53, 5.2]}, "conductivity_over_relaxation_time_by_axis_1e18_per_ohm_m_s": {"best conducting": {"300 K": [0.015, 0.15, 1.5, 14], "600 K": [0.01, 0.1, 1.0, 9.9], "900 K": [0.0077, 0.077, 0.77, 7.5]}, "second": {"300 K": [0.0074, 0.074, 0.73, 6.8], "600 K": [0.0052, 0.052, 0.52, 5.0], "900 K": [0.0043, 0.043, 0.43, 4.2]}, "third": {"300 K": [0.0065, 0.065, 0.65, 6.1], "600 K": [0.0048, 0.048, 0.48, 4.6], "900 K": [0.004, 0.04, 0.4, 4.0]}}, "fermi_level_below_the_valence_band_top_eV": {"300 K": [-0.18, -0.12, -0.06, 0.01], "600 K": [-0.42, -0.3, -0.18, -0.06], "900 K": [-0.68, -0.5, -0.32, -0.14]}, "conductivity_mass_in_electron_masses": {"300 K": [2.9, 2.9, 3.0, 3.2], "600 K": [4.2, 4.2, 4.2, 4.3], "900 K": [5.3, 5.3, 5.3, 5.4]}, "seebeck_mass_in_electron_masses": {"300 K": [11, 11, 11, 10], "600 K": [9.4, 9.4, 9.4, 9.3], "900 K": [8.5, 8.5, 8.5, 8.4]}, "highest_power_factor_over_relaxation_time_1e10_W_per_m_K2_s": {"300 K": 39, "600 K": 51, "900 K": 52}, "doping_at_that_power_factor_per_cm3": {"300 K": 1e+21, "600 K": 1e+21, "900 K": 1e+21}, "seebeck_coefficient_at_that_power_factor_microvolt_per_K": {"300 K": 210, "600 K": 279, "900 K": 317}, "gap_of_these_bands_eV": 4.12}, "structure": {"cell": {"a": 5.287, "b": 9.182, "c": 9.984, "beta": 100.33}, "sites": [["Li", "4c", 0.25, 0.25, 0], ["Li", "4e", 0, 0.5852, 0.25], ["Li", "8f", 0.2354, 0.4222, 0.4991], ["Sn", "4e", 0, 0.2497, 0.25], ["Sn", "4e", 0, 0.9172, 0.25], ["O", "8f", 0.1108, 0.0832, 0.1331], ["O", "8f", 0.1346, 0.4076, 0.1305], ["O", "8f", 0.1362, 0.2404, 0.6331]], "relaxed_in": "r²SCAN", "starting_structure": "a calculated one from the Materials Project"}, "ground_state": {"method": "r²SCAN", "program": "dft", "energy_above_hull_meV_per_atom": 0, "magnetic_order": "none"}, "notes_on_the_results": {"notes": ["The bands have a gap of 4.12 eV, against a gap of 4.12 eV without spin–orbit coupling.", "Within 0.3 eV of their top, the valence bands have maxima at the zone-boundary point k = (0, 1, 0) (one valley, shared by 2 bands), at a point near k = (0.49, 0.44, 0.14) (4 valleys), at a point near k = (0.52, 0, −0.19) (2 valleys, 0.04 eV lower), at the zone-boundary point k = (0, 1, 0) (one valley, 0.05 eV lower) and further off at other points. Here k is in the reciprocal axes of the conventional cell. Valleys with a barrier of under 15 meV between them count as one. Where two bands cross, the interpolation can make the crossing look like a valley.", "The sums count the calculated bands' states within 1.2 eV of the band edges, with BoltzTraP2's limit on the Fermi function's argument (fd._FD_XMAX) set to 60. For the second set, our script finds the mean squared velocity at each energy in bins of 0.005 meV, on up to eight randomly shifted k-meshes.", "BoltzTraP2 interpolated the bands from 1,213 k-points that symmetry leaves distinct, and misses further points near the edges by about 2 meV. The crystal's lattice planes lie up to 9.8 Å apart, so each k-point near a band edge was put on a line of 12 across the zone, at right angles to those planes. As a check, the sums were repeated with lines of half as many, and with a Fourier series that is smoother from one line to the next, each time with other random shifts. That changes the given tables of Seebeck coefficients and conductivities by 5% or less, with a coefficient's size taken as at least 86 μV/K and at most 500.", "The highest power factor is sought among the dopings of 10¹⁷ to 10²¹ per cm³ that give the coefficient the carriers' own sign, and leave the Fermi level within 0.5 eV of the gap. At 300, 600 and 900 K it is still rising at one of those limits."]}, "run_times": {"this_property": ["r²SCAN+SOC single point with band energies (24 atoms, 45 k-points, bands at 47 k-points): 47 s on 4 vCPUs (AMD EPYC 9R45).", "r²SCAN+SOC single point with band energies, 3 runs (24 atoms, 45 k-points): from 40 s (bands at 133 k-points) to 1.8 min (bands at 134 k-points) on 16 vCPUs, summing to 3.5 min.", "r²SCAN+SOC single point with band energies, 4 runs (24 atoms, 45 k-points): from 64 s to 4.2 min (both of those: bands at 196 k-points) on 16 vCPUs (Intel Xeon), summing to 8.9 min.", "BoltzTraP2, band interpolation and Boltzmann transport, 3 runs (24 atoms, 20 bands): from 41 s (964 irreducible k-points) to 45 s (1,213 irreducible k-points) on 4 vCPUs (AMD EPYC), summing to 2.1 min.", "BoltzTraP2, band interpolation and search for valleys (24 atoms, 20 bands, 434 irreducible k-points): 3 s on 4 vCPUs (Intel Xeon).", "Together these used 3.5 vCPU-hours."]}}